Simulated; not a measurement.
{"formula": "Y2AlGe2", "space_group": "P4/mbm", "property": "orbital make-up of the electronic states", "method": {"name": "r²SCAN, with Löwdin's projections of the states", "program": "our DFT code", "known_error": "In our tests on 61 crystals, our DFT code and VASP agreed within 0.05 eV on a centre and 1 point on a share nine times in ten, but another choice of orbitals often changes a share by 10 to 60% of itself, and typically moves a centre by 0.1 eV, or by 0.3 for an early metal's d and 0.7 for a metal's p."}, "notes": ["Our DFT code projects the states on free atoms' orbitals, made orthogonal by Löwdin's method, and our own script averages over energy, so counts and shares are approximate.", "A shell's centre is the mean energy of the middle 80% of its filled states, over all its element's atoms, and its marks are the means around their 10% and 90% points. Its count includes its share of the bonds, so a formally empty shell has one too.", "Energies are from the Fermi level, and states are counted down to −17 eV. A shell may have gaps between its marks, so its centre is a mean and needn't be a level. Weight in a distant band can pull a mark far out, and the centre too.", "Densities of states are of both spins, and are converged to about 5%, except beside narrow peaks and in dips. Those at the Fermi level are averaged over about 0.1 eV, so beside a steep edge they take in its tail.", "The rest of the states lies in shells that aren't named, such as most elements' outer s, or in no orbital, as between the atoms. Most metals' empty p shells aren't projected on, so their neighbours' counts and shares take in part of that weight.", "The d shell of Y is wide enough to take in part of the neighbours' states, so its weight in the filled states and at the Fermi level can be too high."], "caution": "The crystal's structure or ground state is in some doubt; see the notes after the results.", "structure": {"cell": {"a": 6.98, "c": 4.327}, "sites": [["Y", "4g", 0.1771, 0.6771, 0], ["Al", "2b", 0, 0, 0.5], ["Ge", "4h", 0.3714, 0.8714, 0.5]], "relaxed_in": "r²SCAN", "starting_structure": "a calculated one from the Alexandria database"}, "values": {"filled_shells": {"Y 4d": {"electrons_per_atom": 2.2, "centre_eV": -2.7, "lower_mark_eV": -7.8, "upper_mark_eV": -0.5}, "Al 3p": {"electrons_per_atom": 2.1, "centre_eV": -3.71, "lower_mark_eV": -9.4, "upper_mark_eV": -1.5}, "Ge 4s": {"electrons_per_atom": 1.3, "centre_eV": -9.39, "lower_mark_eV": -11.1, "upper_mark_eV": -5.1}, "Ge 4p": {"electrons_per_atom": 3.0, "centre_eV": -3.42, "lower_mark_eV": -6.7, "upper_mark_eV": -1.5}}, "states_at_the_fermi_level_per_eV_per_atom": 0.38, "mean_states_per_eV_per_atom_in_ranges_from_the_fermi_level": {"−1.5 to 0 eV": 0.29, "−0.3 to 0 eV": 0.31, "0 to 0.3 eV": 0.44, "0 to 1.5 eV": 0.56}, "shares_at_the_fermi_level_percent": {"Y 4d": 48, "Ge 4p": 21, "Al 3p": 7, "Ge 4s": 6, "the rest": 18}, "states_at_the_fermi_level_per_eV_per_atom_of_its_element": {"Y 4d": 0.46, "Al 3p": 0.14, "Ge 4s": 0.061, "Ge 4p": 0.2}}, "ground_state": {"method": "r²SCAN", "program": "our DFT code", "energy_above_hull_meV_per_atom": 24, "magnetic_order": "none"}, "notes_on_the_results": {"notes": ["Within 1.5 eV of the Fermi level the density of states, per eV and atom and averaged over about 0.1 eV, is highest (1.07) at the upper end of that range. Within 1.5 eV of the Fermi level it is lowest (0.19) at −0.70 eV.", "The remaining notes are on the crystal's structure and ground state.", "Another structure of this formula, one built by analogy with a form of Y₂AlSi₂, in space group Immm, lies 18 meV per atom below the crystal."]}, "run_times": {"this_property": ["Our DFT code, r²SCAN single point with density of states (10 atoms, 200 k-points, 1,500-point k-mesh for the density of states): 9 s on 16 vCPUs (AMD EPYC)."]}}